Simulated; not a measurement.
{"formula": "AgBi2Se3Cl", "space_group": "P2_1/m", "property": "point defect", "of": {"defect": "V on Bi's site", "site": ["Bi", "2e", 0.5334, 0.25, 0.3425]}, "method": {"name": "HSE06 supercell at one k-point, with the atoms held where r²SCAN+rVV10 left them after a search in PBEsol, and corrected for its size", "program": "VASP 6.6.1, with our DFT code for the band gap and the permittivities, and pydefect 0.10.1 for the correction", "known_error": "Twelve levels of V to Ni in five semiconductors, none an oxide or halide, lay 0.2 eV too near the valence band on average and up to 0.75."}, "notes": ["Charges from +2 to −4 were calculated, in a supercell of 56 atoms whose images lie 11.5 Å apart. There, at one mean-value k-point, away from Γ, VASP relaxed 41 defect structures with PBEsol, and then, with r²SCAN+rVV10, the best at each charge that the defect held. A relaxation stops, often at its first step in the second functional, once it is predicted to gain under 4 meV more in the first or 8 meV in the second, and that gain is counted. One that runs out of steps may have up to 50 meV left. The size correction (after Kumagai and Oba) uses a static permittivity of 21 to 115 by axis. Of two sites it is on the one that is lowest at a charge of +2, by 0.34 eV in PBEsol. Its other charges were started only there, and on another site its levels may differ.", "Where V has a partly filled d or f shell, its levels are less sure, since its structures and spins come from semilocal functionals, and a hybrid too can misplace such a shell.", "Only the nearest neighbours are listed, so longer bonds may be left out.", "The remaining notes are on the crystal's structure and ground state.", "r²SCAN+rVV10 puts Cu's and Ag's filled d levels too high, so such a compound's gap is typically 0.6 to 1.1 eV too narrow, and can close.", "With spin–orbit coupling a gap in r²SCAN+rVV10 is usually too narrow, so it needn't be nearer the real one than the gap without."], "values": {"host_band_gap_eV": 1.1, "stable_charges": [1, 0, -1], "transition_levels": [{"charges": "+1/0", "above_valence_band_eV": 0.2, "below_conduction_band_eV": 0.9}, {"charges": "0/-1", "above_valence_band_eV": 0.59, "below_conduction_band_eV": 0.51}]}, "structure": {"cell": {"a": 8.025, "b": 4.105, "c": 11.145, "beta": 104.13}, "sites": [["Ag", "2e", 0.0488, 0.25, 0.4136], ["Bi", "2e", 0.1912, 0.25, 0.9329], ["Bi", "2e", 0.5334, 0.25, 0.3425], ["Se", "2e", 0.0458, 0.25, 0.151], ["Se", "2e", 0.2024, 0.25, 0.6649], ["Se", "2e", 0.69, 0.25, 0.5884], ["Cl", "2e", 0.5948, 0.25, 0.9021]], "relaxed_in": "r²SCAN+rVV10", "starting_structure": "a measured one from the Crystallography Open Database"}, "ground_state": {"method": "r²SCAN+rVV10", "program": "our DFT code", "energy_above_hull_meV_per_atom": 0, "magnetic_order": "none"}, "notes_on_the_results": {"notes": ["VASP then ran HSE06 on six of the defect's structures and on the perfect cell, with the atoms held. Those are the states that were stable in r²SCAN or might become so, with any other spin that lay lowest in PBEsol but that neither of the two could hold, and the hybrid hasn't tested any other charge. The valence-band top is the perfect cell's highest level, moved by r²SCAN's step from its k-point to the true top, and the gap of 1.1 eV is HSE06's by our DFT code. These values leave out spin–orbit coupling, which narrows the ground state's gap by 0.23 eV.", "As the Fermi level rises through the gap, the defect's charge goes from +1 to 0, then −1. (+1/0) lies 0.20 eV above the valence-band top and 0.90 eV below the conduction-band bottom. (0/−1) lies 0.59 eV above the valence-band top and 0.51 eV below the conduction-band bottom.", "Counting from the valence-band top, the study from r²SCAN+rVV10's energies, in the same gap, has (+2/+1) at 0.18 eV; (+1/0) at 0.48 eV; (0/−1) at 0.71 eV.", "At a charge of +1, with one unpaired electron and 74% of the atoms' spin on one V, it has 5 Se at 2.27 to 2.59 Å, where Bi had 5 Se at 2.72 to 2.97 Å, and lies 1.0 Å off the site. At a charge of 0, with two unpaired electrons and 88% of the atoms' spin on one V, it has 5 Se at 2.41 to 2.69 Å, where Bi had 5 Se at 2.72 to 2.97 Å, and lies 0.7 Å off the site. At a charge of −1, with three unpaired electrons and 92% of the atoms' spin on one V, it has 5 Se at 2.56 to 2.73 Å, where Bi had 5 Se at 2.72 to 2.97 Å, and lies 0.3 Å off the site.", "In HSE06 some of the charge is in a band at a charge of −2 and −4, so those are left out."]}, "run_times": {"this_property": ["Our DFT code, r²SCAN single point (14 atoms, 30 k-points): 15 s on 4 vCPUs (AMD EPYC).", "Our DFT code, r²SCAN single point (14 atoms, 120 k-points): 10 s on 16 vCPUs (AMD EPYC).", "Our DFT code, r²SCAN single point with band energies, 2 runs (14 atoms, 70 k-points): 16 s (bands at 79 k-points) and 20 s (bands at 134 k-points) on 16 vCPUs (AMD EPYC).", "Our DFT code, r²SCAN single point with band energies, 3 runs (14 atoms, 70 k-points): from 20 s (bands at 5 k-points) to 22 s (bands at 10 k-points) on 4 vCPUs (AMD EPYC), summing to 63 s.", "Our DFT code, HSE06 single point with band energies (14 atoms, 48 k-points, bands at 6 k-points): 5.1 min on 16 vCPUs (AMD EPYC).", "Our DFT code, HSE06 single point (14 atoms, 48 k-points): 3.6 min on 16 vCPUs (AMD EPYC).", "Our DFT code, r²SCAN single point with band energies (14 atoms, 70 k-points, bands at 4 k-points): 19 s on 4 vCPUs (AMD EPYC).", "Our DFT code, r²SCAN DFPT Γ-point phonons, permittivity and Born charges with their ground state (14 atoms, 70 k-points, 270-point k-mesh for the density and further k-points of its own for the field's response): 5.3 min on 16 vCPUs (AMD EPYC).", "Our DFT code, r²SCAN DFPT Γ-point phonons with their ground state (14 atoms, 240 k-points): 2.6 min on 16 vCPUs (AMD EPYC).", "pydefect, finite-size charge corrections, 46 runs: 2 to 4 s each on 4 vCPUs, summing to 99 s.", "Its runs, timed or not, include those on the perfect crystal, and the semilocal search for the defect's structures."]}}